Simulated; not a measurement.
{"formula": "La3RhSn3Ge2", "space_group": "P-62m", "property": "plasma frequency and Fermi velocity", "method": {"name": "r²SCAN", "program": "The DFT code and BoltzTraP2 26.3.1", "known_error": "In our tests on 28 metals, its plasma frequencies missed the measured ones by 13% in the median and were mostly too high, most of all in the magnets Fe and FeSn, at 1.7 and 2.6 times the measured."}, "notes": ["BoltzTraP2 interpolated the bands from 209 irreducible k-points. The sums over the Fermi surface are at 300 K, without spin–orbit coupling. The plasma frequency is Drude's, unscreened. All electrons are taken to have one mean free path λ, which isn't calculated. Correlations that make electrons heavier are left out."], "structure": {"cell": {"a": 7.695, "c": 4.416}, "sites": [["La", "3f", 0.4037, 0, 0], ["Rh", "1a", 0, 0, 0], ["Sn", "3g", 0.7656, 0, 0.5], ["Ge", "2d", "1/3", "2/3", 0.5]], "relaxed_in": "r²SCAN", "starting_structure": "a calculated one from the Alexandria database"}, "values": {"plasma_frequency_eV": 2.91, "rms_fermi_velocity_1e5_m_per_s": 3.21, "resistivity_times_mean_free_path_1e-16_ohm_m2": 22.2, "lowest_plasma_frequency_eV": 2.06, "highest_plasma_frequency_eV": 3.26, "resistivity_times_mean_free_path_along_best_axis_1e-16_ohm_m2": 19.4, "resistivity_times_mean_free_path_along_worst_axis_1e-16_ohm_m2": 30.9}, "ground_state": {"method": "r²SCAN", "program": "dft", "energy_above_hull_meV_per_atom": 77, "magnetic_order": "none"}, "notes_on_the_results": {"notes": ["The plasma frequency is 3.26 eV in the ab plane and 2.06 along c, with a root mean square of 2.91. On their own k-mesh, these sums have 0.79 states per eV and atom at the Fermi level.", "The resistivity times λ is 19.4 × 10⁻¹⁶ Ω m² in the ab plane and 30.9 along c, with a harmonic mean of 22.2."]}, "run_times": {"this_property": ["r²SCAN single point with band energies (9 atoms, 225 k-points, bands at 42 k-points): 28 s on 4 vCPUs (AMD EPYC).", "r²SCAN single point with band energies, 4 runs (9 atoms, 225 k-points): from 15 s (bands at 96 k-points) to 32 s (bands at 320 k-points) on 16 vCPUs (AMD EPYC), summing to 89 s.", "BoltzTraP2, band interpolation and Boltzmann transport, 3 runs (9 atoms, 5 bands): from 4 s (42 irreducible k-points) to 4 s (209 irreducible k-points) on 4 vCPUs (AMD EPYC), summing to 12 s.", "Together these used 26 vCPU-minutes."]}}